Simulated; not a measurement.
{"material": "monolayer MoSSe (Se side down) on Au(110)", "family": "contacts to monolayer semiconductors", "design": {"channel": "Se-down-MoSSe", "contact": "Au", "face": "(110)"}, "system": "monolayer MoSSe (Se side down) on Au(110)", "channel": "MoSSe (Se side down)", "contact": "Au", "contact_structure": "fcc", "contact_face": "(110)", "method": "One unstrained sheet on a slab of the contact, relaxed in r²SCAN+rVV10 by our DFT code, with 0.1 eV of Gaussian smearing, from a structure that the learned potential PET-MAD had chosen and relaxed. The free sheet's HSE06 band edges, with spin–orbit shifts from r²SCAN in VASP, are placed by the electrostatic potential at the sheet's innermost atoms. The values are the cells' weighted mean.", "check_against_measurements": {"summary": "Against published spectra of 18 monolayers on clean conductors (such as those of Bruix et al.), hole barriers were 0.20 eV off (root mean square, and 0.64 at worst), and the change from one channel to another 0.13 eV off, while three monolayer transistors' electron barriers (Xing et al. and Liu et al.) were 0.16 to 0.63 eV under the calculated ones. The change from one contact to another is much less sure: in those spectra it was 0.23 eV off, no better than predicting no change (0.20), and in devices, mostly of thicker flakes that were calculated as one sheet, it was 0.34 eV off against 0.42, a gain that rests on one laboratory's series, with only 5 of 14 large calculated changes measured at half their size or more. One more measured contact gave no result, as its relaxation didn't settle. A later comparison, with one spectrum each of MoSSe, WSSe, PtTe₂, phosphorene, arsenene and PbI₂ (such as that of Sakano et al.), was worse: their hole barriers were 0.38 eV off (0.73 for phosphorene), and a change of channel 0.41 eV, against 0.73 for predicting none. Beyond those, only the dichalcogenides of Mo and W, PtSe₂, InSe and GaSe were compared. The other properties, the metallic compounds and most of the other contacts weren't.", "properties": {"electron barrier": {"bar": "missed, with an error of 0.23 eV in a change of contact in spectra, against 0.20 for predicting no change, though it met the bar in devices and, over all the spectra, for a change of channel", "least_change_taken_as_resolved": "0.45 eV"}, "hole barrier": {"bar": "missed, with an error of 0.23 eV in a change of contact in spectra, against 0.20 for predicting no change, though it met the bar in devices and, over all the spectra, for a change of channel", "least_change_taken_as_resolved": "0.45 eV"}}, "failed": {"a barrier's change between two contacts, against spectra": "an error in a change of 0.23 eV, against a bar of 0.40 and 0.20 for predicting no change, though it beat that against devices"}}, "limits": "This is an ideal, clean and static contact to an undoped sheet, unlike a metal that is evaporated straight onto one. The free sheet's edges are moved rigidly, which leaves out the contact's screening of the gap and the mixing of their states. Barriers read from transistors can be far lower. Only pure Fe, Co and Ni have spin, and no charge density wave is looked for, though a contact's free top layer can relax into one. The sheet can shift one thin slab's work function by up to about 0.3 eV.", "notes": ["its edges are moved with the potential at its middle, so once carriers enter a band that lies on one side, the barriers can be off by about 0.3 eV"], "caution": "Some of these results are doubtful; see the notes after them.", "definitions": "The electron barrier is the sheet's conduction edge less the Fermi level, and the hole barrier the Fermi level less its valence edge. The spacing is between the two facing planes of atoms. The work of separation parts the two without letting either relax.", "free_sheet": {"structure": "Janus 2H", "lattice_A": [3.237, 3.237], "ionisation_energy_eV": 5.588, "electron_affinity_eV": 3.641}, "values": {"electron_barrier_eV": 0.74, "hole_barrier_eV": 1.208, "work_function_of_slab_underside_eV": 5.068, "vacuum_level_change_on_adding_sheet_eV": 0.039, "rigid_work_of_separation_J_per_m2": 0.785, "spacing_between_outer_planes_A": 2.611}, "cells": [{"contact_thickness": "6 planes", "contact_strains": [-0.0132, -0.0331], "area_A2": 45.36, "weight": 0.5, "values": {"electron_barrier_eV": 0.695, "hole_barrier_eV": 1.253, "work_function_of_slab_underside_eV": 5.018, "vacuum_level_change_on_adding_sheet_eV": 0.039, "rigid_work_of_separation_J_per_m2": 0.74, "spacing_between_outer_planes_A": 2.618}, "largest_force_eV_per_A": 0.031, "structure_from_learned_potential": {"cell_A": [[0.0, 5.606, 0.0], [-8.092, -2.803, 0.0], [0.0, 0.0, 27.419]], "symbols": ["Mo", "S", "Se", "Mo", "S", "Se", "Mo", "S", "Se", "Mo", "S", "Se", "Mo", "S", "Se", "Au", "Au", "Au", "Au", "Au", "Au", "Au", "Au", "Au", "Au", "Au", "Au", "Au", "Au", "Au", "Au", "Au", "Au", "Au", "Au", "Au", "Au", "Au", "Au"], "positions_A": [[-12.15, 1.011, 18.884], [-12.151, 2.894, 20.407], [-12.15, 2.88, 17.21], [-8.915, 1.018, 18.877], [-8.916, 2.889, 20.414], [-8.901, 2.879, 17.194], [-10.525, 3.828, 18.872], [-10.529, 5.687, 20.418], [-10.54, 5.69, 17.188], [-5.683, 1.025, 18.872], [-5.681, 2.884, 20.419], [-5.666, 2.887, 17.188], [-7.294, 3.821, 18.876], [-7.294, 5.692, 20.414], [-7.306, 5.682, 17.193], [-0.018, -0.005, 14.554], [-4.047, -0.003, 14.588], [0.013, 2.798, 14.555], [-4.05, 2.8, 14.502], [-6.075, 1.4, 13.125], [-2.024, 4.204, 13.128], [-6.071, -1.402, 13.127], [-2.02, 1.4, 13.126], [-4.046, 0.0, 11.54], [0.0, 2.803, 11.54], [-4.046, 2.803, 11.54], [0.0, 5.606, 11.54], [-2.023, 4.204, 10.008], [-6.069, -1.402, 10.008], [-2.023, 1.402, 10.008], [-6.069, 1.402, 10.008], [0.0, 2.803, 8.386], [-4.046, 2.803, 8.386], [0.0, 0.0, 8.386], [-4.046, 0.0, 8.386], [-6.069, -1.402, 7.0], [-2.023, 1.402, 7.0], [-6.069, 1.402, 7.0], [-2.023, 4.204, 7.0]]}, "structure_after_dft": {"cell_A": [[0.0, 5.606, 0.0], [-8.092, -2.803, 0.0], [0.0, 0.0, 27.419]], "symbols": ["Mo", "S", "Se", "Mo", "S", "Se", "Mo", "S", "Se", "Mo", "S", "Se", "Mo", "S", "Se", "Au", "Au", "Au", "Au", "Au", "Au", "Au", "Au", "Au", "Au", "Au", "Au", "Au", "Au", "Au", "Au", "Au", "Au", "Au", "Au", "Au", "Au", "Au", "Au"], "positions_A": [[-12.149, 1.012, 18.841], [-12.149, 2.897, 20.349], [-12.148, 2.883, 17.155], [-8.916, 1.02, 18.837], [-8.913, 2.892, 20.356], [-8.901, 2.886, 17.14], [-10.524, 3.834, 18.833], [-10.529, 5.692, 20.363], [-10.537, 5.696, 17.128], [-5.681, 1.031, 18.832], [-5.677, 2.889, 20.363], [-5.668, 2.894, 17.129], [-7.289, 3.822, 18.838], [-7.293, 5.696, 20.355], [-7.304, 5.687, 17.14], [-0.002, -0.007, 14.523], [-4.045, -0.006, 14.523], [0.0, 2.796, 14.523], [-4.047, 2.793, 14.515], [-6.073, 1.402, 13.119], [-2.023, 4.197, 13.127], [-6.069, -1.409, 13.127], [-2.02, 1.402, 13.118], [-4.046, 0.0, 11.542], [0.0, 2.803, 11.542], [-4.046, 2.803, 11.542], [0.0, 5.606, 11.542], [-2.023, 4.204, 10.066], [-6.069, -1.402, 10.066], [-2.023, 1.402, 10.066], [-6.069, 1.402, 10.066], [0.0, 2.803, 8.456], [-4.046, 2.803, 8.456], [0.0, 0.0, 8.456], [-4.046, 0.0, 8.456], [-6.069, -1.402, 7.106], [-2.023, 1.402, 7.106], [-6.069, 1.402, 7.106], [-2.023, 4.204, 7.106]]}}, {"contact_thickness": "7 planes", "contact_strains": [-0.0132, -0.0331], "area_A2": 45.36, "weight": 0.5, "values": {"electron_barrier_eV": 0.785, "hole_barrier_eV": 1.162, "work_function_of_slab_underside_eV": 5.117, "vacuum_level_change_on_adding_sheet_eV": 0.039, "rigid_work_of_separation_J_per_m2": 0.83, "spacing_between_outer_planes_A": 2.604}, "largest_force_eV_per_A": 0.03, "structure_from_learned_potential": {"cell_A": [[0.0, 5.606, 0.0], [-8.092, -2.803, 0.0], [0.0, 0.0, 28.956]], "symbols": ["Mo", "S", "Se", "Mo", "S", "Se", "Mo", "S", "Se", "Mo", "S", "Se", "Mo", "S", "Se", "Au", "Au", "Au", "Au", "Au", "Au", "Au", "Au", "Au", "Au", "Au", "Au", "Au", "Au", "Au", "Au", "Au", "Au", "Au", "Au", "Au", "Au", "Au", "Au", "Au", "Au", "Au", "Au"], "positions_A": [[-13.772, 1.024, 20.409], [-13.77, 2.882, 21.956], [-13.755, 2.886, 18.726], [-10.522, 1.023, 20.409], [-10.526, 2.882, 21.956], [-10.538, 2.886, 18.725], [-12.148, 3.812, 20.422], [-12.148, 5.696, 21.945], [-12.147, 5.681, 18.749], [-7.291, 1.016, 20.414], [-7.292, 2.888, 21.951], [-7.304, 2.877, 18.731], [-8.912, 3.819, 20.414], [-8.913, 5.691, 21.951], [-8.898, 5.681, 18.732], [0.014, -0.005, 16.097], [-4.05, -0.004, 16.047], [-0.018, 2.798, 16.097], [-4.048, 2.8, 16.131], [-6.071, 1.401, 14.668], [-2.021, 4.203, 14.667], [-6.074, -1.404, 14.666], [-2.024, 1.4, 14.669], [-4.046, 0.0, 13.094], [0.0, 2.803, 13.094], [-4.046, 2.803, 13.094], [0.0, 5.606, 13.094], [-2.023, 4.204, 11.533], [-6.069, -1.402, 11.533], [-2.023, 1.402, 11.533], [-6.069, 1.402, 11.533], [0.0, 2.803, 10.008], [-4.046, 2.803, 10.008], [0.0, 0.0, 10.008], [-4.046, 0.0, 10.008], [-6.069, -1.402, 8.381], [-2.023, 1.402, 8.381], [-6.069, 1.402, 8.381], [-2.023, 4.204, 8.381], [-4.046, 2.803, 7.0], [0.0, 0.0, 7.0], [-4.046, 0.0, 7.0], [0.0, 2.803, 7.0]]}, "structure_after_dft": {"cell_A": [[0.0, 5.606, 0.0], [-8.092, -2.803, 0.0], [0.0, 0.0, 28.956]], "symbols": ["Mo", "S", "Se", "Mo", "S", "Se", "Mo", "S", "Se", "Mo", "S", "Se", "Mo", "S", "Se", "Au", "Au", "Au", "Au", "Au", "Au", "Au", "Au", "Au", "Au", "Au", "Au", "Au", "Au", "Au", "Au", "Au", "Au", "Au", "Au", "Au", "Au", "Au", "Au", "Au", "Au", "Au", "Au"], "positions_A": [[-13.77, 1.03, 20.357], [-13.765, 2.888, 21.89], [-13.754, 2.893, 18.654], [-10.52, 1.03, 20.357], [-10.526, 2.888, 21.889], [-10.536, 2.892, 18.654], [-12.145, 3.815, 20.367], [-12.146, 5.7, 21.875], [-12.144, 5.685, 18.68], [-7.284, 1.019, 20.363], [-7.29, 2.893, 21.88], [-7.304, 2.884, 18.664], [-8.914, 3.822, 20.362], [-8.909, 5.695, 21.881], [-8.894, 5.688, 18.664], [0.006, -0.008, 16.062], [-4.045, -0.01, 16.052], [-0.005, 2.796, 16.061], [-4.045, 2.798, 16.061], [-6.069, 1.394, 14.659], [-2.018, 4.205, 14.65], [-6.072, -1.401, 14.651], [-2.023, 1.394, 14.661], [-4.046, 0.0, 13.1], [0.0, 2.803, 13.1], [-4.046, 2.803, 13.1], [0.0, 5.606, 13.1], [-2.023, 4.204, 11.564], [-6.069, -1.402, 11.564], [-2.023, 1.402, 11.564], [-6.069, 1.402, 11.564], [0.0, 2.803, 10.071], [-4.046, 2.803, 10.071], [0.0, 0.0, 10.071], [-4.046, 0.0, 10.071], [-6.069, -1.402, 8.474], [-2.023, 1.402, 8.474], [-6.069, 1.402, 8.474], [-2.023, 4.204, 8.474], [-4.046, 2.803, 7.109], [0.0, 0.0, 7.109], [-4.046, 0.0, 7.109], [0.0, 2.803, 7.109]]}}], "notes_on_the_results": {"notes": ["the sheet is polar, so its ionisation energy and affinity are those of the side that faces the contact; on the free sheet's far side the vacuum level differs from that side's by +0.74 eV, in r²SCAN", "some of the sheet's atoms lie about a bond's length from the contact's, so mixed states may lie in its gap"]}, "run_times": ["starting structure from the learned potential PET-MAD, 2 runs (39 to 43 atoms): 43 to 44 s each on 16 vCPUs (AMD EPYC).", "r²SCAN+rVV10 relaxation in our DFT code, 2 runs (39 to 43 atoms): 172 to 234 s each on 16 vCPUs (AMD EPYC).", "r²SCAN+rVV10 single point in our DFT code, 2 runs (39 to 43 atoms): 135 to 230 s each on 16 vCPUs (AMD EPYC).", "r²SCAN+rVV10 single points on the whole and its two parts in our DFT code, 2 runs (39 to 43 atoms): 91 to 190 s each on 16 vCPUs (Intel Xeon)."]}